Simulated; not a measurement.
{"fragment": "SiH2OC(CH3)(CHC(CH3)(O))", "formula": "SiC5H9O2", "face": "Pt(111)", "about": "Part of a network of reactions for the thermal atomic layer deposition of Pt on itself. The slab was cut from the crystal at rev-vdW-DF2's lattice (a = 3.954 Å), and is 6.8 Å thick, with its lowest 50% of atoms held. In rev-vdW-DF2's tests of this slab with Cl, CO and an adatom, a finer k-mesh than the energies' moved an energy of adsorption by up to 0.02 eV (1.5%), a wider cell (where the site was the same) by 0.03 eV (1.7%), and more held layers by 0.04 eV (2.7%), where the percentages are of those energies' mean size.", "method": "Plane-wave PAW DFT. rev-vdW-DF2 made the structures and vibrations, from starts that learned potentials proposed, and r²SCAN+rVV10, optB88-vdW and RPBE are single points on those structures. optB88-vdW is close kin to rev-vdW-DF2, so their agreement shows little, and RPBE has no dispersion, so it binds large fragments too weakly. A star marks what is adsorbed. Each fragment is alone in its cell on a clean face, where a film that grows is crowded and rough. Energies are electronic, with no zero-point energy unless they say so. The slab is Pt76, with its lowest 38 atoms held, in a cell of 1.29 nm² by 25 Å, with a dipole correction. Its k-mesh is 2×2 shifted for structures and 3×3 shifted for energies, which are extrapolated from a Gaussian smearing of 0.2 eV. Each energy had a search for lower electronic states. rev-vdW-DF2's also tested for a magnet, and the other methods have spin only where it found one. Free molecules and solids were relaxed in rev-vdW-DF2 too, in cells and meshes of their own, and each method has one cutoff for them and the slab. Atoms count as bonded within 1.22 times the sum of their covalent radii plus 0.1 Å, and hollows of different stacking aren't told apart. Wavenumbers are with the slab held still, so by the reduced mass the stretch of a bond to one of its atoms is too low, by up to about half where that atom is much the lighter.", "search": "The learned potential PET-MAD relaxed 112 starts, which were made by docking it at random sites. It then tried 96 changes to the lowest. Another learned potential relaxed 144 more starts. DFT relaxed 5 of the proposed structures.", "known_errors": ["Against 9 binding energies of H, O and small molecules on Ru, Rh and Ir, derived from measurements, the mean absolute error was 0.33 eV (29% of the mean size) in rev-vdW-DF2, 0.49 (43%) in r²SCAN+rVV10, 0.33 (29%) in optB88-vdW and 0.29 (25%) in RPBE. In rev-vdW-DF2, all of them were too strong. RPBE's error is mostly that of NH₃ and two alkanes, which it binds too weakly or not at all. In rev-vdW-DF2, 7 differences between them of over 0.2 eV (0.61 on average) were 25% off, and 100% had the right sign. So rev-vdW-DF2 missed our pass mark (0.2 eV and 25%, with differences under 50% off and 85% right in sign). Trends between faces are barely tested. No measured case had a halogen, a precursor or a large ligand, or was on Mo or a compound.", "A random 75 early fragments were searched again, about three times as hard and from another seed. In rev-vdW-DF2 that found a state over 0.1 eV lower (3% of a mean formation energy) in 6 of them, by at most 0.8 eV. The larger ones among them had had about 50 to 65 starts on PET-MAD, where later ones have 112."], "first_starts_that_became_something_else_on_PET-MAD": {"SiHOC(CH3)(CHC(CH3)(O))* + H*": 74, "cyclo[C(CH3)CHC(CH3)OSiHO]* + H*": 16, "cyclo[C(CH3)(CHC(CH3)(O))OSi]* + 2 H*": 1, "SiOC(CH3)(CHC(CH3)(O))* + 2 H*": 1}, "formation_energy_eV": {"reaction": "5 CH4(g) + 2 H2O(g) + SiH4(g) → SiH2OC(CH3)(CHC(CH3)(O))* + 9.5 H2(g)", "rev-vdW-DF2": 2.5, "r²SCAN+rVV10": 2.63, "optB88-vdW": 2.36, "RPBE": 5.52, "range": "3.16 eV, 97% of their mean size (0.27 eV without RPBE)", "signs": "agree"}, "in_rev-vdW-DF2": {"bonded": "O to 1 Pt; C to 1 Pt (×2); Si to 1 Pt", "bonds_to_the_slab_Å": {"O6–Pt(s)": [2.19], "C7–Pt(s)": [2.13], "C9–Pt(s)": [2.12], "Si15–Pt(s)": [2.3]}, "own_bonds_Å": {"C1–C5": 1.5, "C5–O6": 1.26, "C5–C7": 1.47, "C7–C9": 1.53, "C9–C10": 1.53, "C9–O14": 1.4, "O14–Si15": 1.7, "Si15–H16": 1.5, "Si15–H17": 1.49}, "bader_charge_e": 0.55, "bader_charges_e": {"C1": 0.01, "C5": 0.83, "O6": -1.05, "C7": -0.06, "C9": 0.48, "C10": 0.02, "O14": -1.3, "Si15": 2.64}, "work_function_eV": {"clean": 5.95, "with_it": 4.96}, "d_band_centre_of_the_bonded_atoms_when_clean_eV": -2.18, "largest_move_of_a_slab_atom_Å": 0.16, "wavenumbers_cm-1": "50 63 91 110 127 140 201 215 237 259 278 295 332 359 443 473 492 508 594 606 696 721 755 803 913 921 941 957 971 988 1017 1079 1132 1175 1308 1335 1347 1394 1413 1416 1423 1490 2106 2158 2911 2937 2995 3002 3008 3057 3057", "poses_and_their_eV_above_it_on_the_structures_mesh": [["O to 1 Pt; C to 1 Pt (×2); Si to 1 Pt", 0.0], ["O to 1 Pt; C to 1 Pt (×2); Si to 1 Pt", 0.11], ["C to 1 Pt (×3); O to 1 Pt; Si to 1 Pt", 0.17], ["C to 1 Pt (×3); O to 1 Pt; Si to 1 Pt", 0.23]], "structure_Å": "C1 0.00 0.00 3.58; H2 0.07 0.50 4.56; H3 0.34 -1.04 3.66; H4 -1.06 0.03 3.28; C5 0.82 0.75 2.57; O6 1.89 0.22 2.16; C7 0.38 2.09 2.16; H8 -0.53 2.42 2.68; C9 1.42 3.21 2.20; C10 2.68 2.98 3.03; H11 3.24 2.09 2.71; H12 2.39 2.86 4.09; H13 3.35 3.85 2.96; O14 0.76 4.37 2.64; Si15 1.31 5.95 2.37; H16 2.59 6.16 3.12; H17 0.23 6.76 2.98; Pt(s) 2.35 0.60 0.05; Pt(s) -0.25 1.75 0.15; Pt(s) 1.97 3.40 0.16; Pt(s) 1.65 6.21 0.11"}, "doubts": ["Some of these results are doubtful; see the notes after them."], "notes_on_the_results": {"doubts": ["In DFT 1 of its 5 starts didn't stay whole, and the lowest of those became SiHOC(CH3)(CHC(CH3)(O))* + H*, so this minimum may be a high and short-lived one, whose energy is no guide to how strongly the face binds it."]}, "run_times": ["a search for a fragment's poses with the learned potential PET-MAD (93 atoms): 2,184 s on 16 vCPUs (Intel Xeon).", "relaxations with a learned potential, and not DFT (93 atoms): 20 s on one shared H100.", "rev-vdW-DF2 relaxation of a slab, 6 runs (76 to 93 atoms): 85 to 783 s each on 16 vCPUs (AMD EPYC, Intel Xeon).", "rev-vdW-DF2 single point on a slab, with a search for lower electronic states, 3 runs (76 to 93 atoms): 26 to 845 s each on 16 vCPUs (AMD EPYC, Intel Xeon).", "r²SCAN+rVV10 single point on a slab, with a search for lower electronic states, 2 runs (76 to 93 atoms): 201 to 885 s each on 16 vCPUs (AMD EPYC, Intel Xeon).", "optB88-vdW single point on a slab, with a search for lower electronic states, 2 runs (76 to 93 atoms): 106 to 266 s each on 16 vCPUs (AMD EPYC, Intel Xeon).", "RPBE single point on a slab, with a search for lower electronic states, 2 runs (76 to 93 atoms): 88 to 138 s each on 16 vCPUs (Intel Xeon).", "rev-vdW-DF2 force constants of an adsorbate by finite differences in the DFT code, 3 runs (93 atoms): 816 to 3,027 s each on 16 vCPUs (AMD EPYC, Intel Xeon)."]}